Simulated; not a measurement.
{"formula": "TiSi2", "space_group": "Fddd", "property": "the elastic constants, and the bulk, shear and Young's moduli", "method": {"name": "small strains, starting from the crystal as relaxed in LAK", "program": "VASP 6.6.1", "run_in": "LAK", "as_run": ["VASP strained the relaxed crystal, in LAK."], "in_general": "The cell is strained slightly along each independent direction, its atoms are relaxed, and the elastic constants are read from the stresses, in the ground state's own method and magnetic order. The moduli are Hill's means for a dense polycrystal at 0 K. They say how a perfect crystal gives at first, and nothing of when it yields or breaks. Our DFT code, VASP or ABINIT gives the forces and stresses, and our own scripts fit the constants to them. Outside our DFT code they also relax the atoms, and they correct VASP's stress for its cutoff."}, "notes": ["VASP strained the relaxed crystal, in LAK."], "values": {"bulk_modulus_in_GPa": 155, "shear_modulus_in_GPa": 124, "Young's_modulus_in_GPa": 294}, "structure": {"origin_choice": 2, "cell": {"a": 4.795, "b": 8.244, "c": 8.551}, "sites": [["Ti", "8a", 0.125, 0.125, 0.125], ["Si", "16f", 0.125, 0.4636, 0.125]], "relaxed_in": "LAK", "starting_structure": "a measured one from the Crystallography Open Database"}, "notes_on_the_results": {"notes": ["Elastic constants in GPa (atoms relaxed under strains of about 2%, x along a and y in the plane of a and b): C₁₁ = 350, C₁₂ = 25.8, C₁₃ = 87.6, C₂₂ = 343, C₂₃ = 26.7, C₃₃ = 439, C₄₄ = 78.0, C₅₅ = 115, C₆₆ = 123.", "A polycrystal, by Hill's mean: bulk modulus 155 GPa, shear modulus 124 GPa, Young's modulus 294 GPa, Poisson's ratio 0.18."]}, "run_times": {"this_calculation": ["The learned potential PET-OMat, finite-difference Hessian to precondition DFT's relaxation, 6 runs (6 atoms): 8 to 10 s each on 4 vCPUs (Intel Xeon), summing to 51 s.", "VASP, LAK relaxation in a fixed cell for the elastic constants, 6 runs (6 atoms, 14×14×14 k-mesh): from 4.7 min to 9.8 min (both of those: 3 steps) on 32 vCPUs, summing to 45 min.", "Together these used 24 vCPU-hours."]}}